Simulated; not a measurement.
{"formula": "Sc2AuAl", "space_group": "Amm2", "property": "orbital make-up of the electronic states", "method": {"name": "r²SCAN, with Löwdin's projections of the states", "program": "our DFT code", "known_error": "In our tests on 61 crystals, our DFT code and VASP agreed within 0.05 eV on a centre and 1 point on a share nine times in ten, but another choice of orbitals often changes a share by 10 to 60% of itself, and typically moves a centre by 0.1 eV, or by 0.3 for an early metal's d and 0.7 for a metal's p."}, "notes": ["Our DFT code projects the states on free atoms' orbitals, made orthogonal by Löwdin's method, and our own script averages over energy, so counts and shares are approximate.", "A shell's centre is the mean energy of the middle 80% of its filled states, over all its element's atoms, and its marks are the means around their 10% and 90% points. Its count includes its share of the bonds, so a formally empty shell has one too.", "Energies are from the Fermi level, and states are counted down to −12 eV, or −17 for Sc 3d and Al 3p. A shell may have gaps between its marks, so its centre is a mean and needn't be a level. Weight in a distant band can pull a mark far out, and the centre too.", "Densities of states are of both spins, and are converged to about 5%, except beside narrow peaks and in dips. Those at the Fermi level are averaged over about 0.1 eV, so beside a steep edge they take in its tail.", "The rest of the states lies in shells that aren't named, such as most elements' outer s, or in no orbital, as between the atoms. Most metals' empty p shells aren't projected on, so their neighbours' counts and shares take in part of that weight.", "The d shell of Sc is wide enough to take in part of the neighbours' states, so its weight in the filled states and at the Fermi level can be too high.", "These states are calculated without spin–orbit coupling, which would split Au 5d."], "caution": "The crystal's structure or ground state is in some doubt; see the notes after the results.", "values": {"filled_shells": {"Sc 3d": {"electrons_per_atom": 1.8, "centre_eV": -1.71, "lower_mark_eV": -5.3, "upper_mark_eV": -0.2}, "Au 5d": {"electrons_per_atom": 9.5, "centre_eV": -5.32, "lower_mark_eV": -5.9, "upper_mark_eV": -4.3}, "Al 3p": {"electrons_per_atom": 2.8, "centre_eV": -2.26, "lower_mark_eV": -5.9, "upper_mark_eV": -0.5}}, "states_at_the_fermi_level_per_eV_per_atom": 0.6, "mean_states_per_eV_per_atom_in_ranges_from_the_fermi_level": {"−1.5 to 0 eV": 0.68, "−0.3 to 0 eV": 0.6, "0 to 0.3 eV": 0.73, "0 to 1.5 eV": 0.88}, "shares_at_the_fermi_level_percent": {"Sc 3d": 69, "Al 3p": 13, "Au 5d": 3, "the rest": 15}, "states_at_the_fermi_level_per_eV_per_atom_of_its_element": {"Sc 3d": 0.83, "Au 5d": 0.075, "Al 3p": 0.32}}, "structure": {"cell": {"a": 4.365, "b": 3.448, "c": 10.702}, "sites": [["Sc", "2a", 0, 0, 0], ["Sc", "2b", 0.5, 0, 0.308], ["Au", "2a", 0, 0, 0.7304], ["Al", "2b", 0.5, 0, 0.582]], "relaxed_in": "r²SCAN", "starting_structure": "a calculated one from the Alexandria database"}, "ground_state": {"method": "r²SCAN", "program": "our DFT code", "energy_above_hull_meV_per_atom": 41, "magnetic_order": "ferromagnetic", "kind_of_order_is_decided_in_this_method": false}, "notes_on_the_results": {"notes": ["Within 1.5 eV of the Fermi level the density of states, per eV and atom and averaged over about 0.1 eV, is highest (1.15) at +0.55 eV. Within 1.5 eV of the Fermi level it is lowest (0.50) at −1.40 eV.", "The remaining notes are on the crystal's structure and ground state.", "The magnetic order is undecided, since the lowest states are too close to rank with confidence. DFT often gives a metal weak moments that the real one lacks, so this one's may not be real."]}, "run_times": {"this_property": ["Our DFT code, r²SCAN single point with density of states, 2 runs (4 atoms, 6,000-point k-mesh for the density of states, spin-polarised): 1.8 min (968 k-points) and 3.4 min (3,072 k-points) on 16 vCPUs (Intel Xeon)."]}}